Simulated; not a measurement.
{"formula": "C14H14ClN3O", "space_group": "P-1", "property": "orbital make-up of the electronic states", "method": {"name": "r²SCAN+rVV10, with Löwdin's projections of the states", "program": "our DFT code", "known_error": "In our tests on 61 crystals, our DFT code and VASP agreed within 0.05 eV on a centre and 1 point on a share nine times in ten, but another choice of orbitals often changes a share by 10 to 60% of itself, and typically moves a centre by 0.1 eV, or by 0.3 for an early metal's d and 0.7 for a metal's p."}, "notes": ["Our DFT code projects the states on free atoms' orbitals, made orthogonal by Löwdin's method, and our own script averages over energy, so counts and shares are approximate.", "A shell's centre is the mean energy of the middle 80% of its filled states, over all its element's atoms, and its marks are the means around their 10% and 90% points. Its count includes its share of the bonds, so a formally empty shell has one too.", "Energies are from the valence-band top, and states are counted down to −12 eV. A shell may have gaps between its marks, so its centre is a mean and needn't be a level. Weight in a distant band can pull a mark far out, and the centre too.", "The shares of the highest filled and the lowest empty state are means over any states that are degenerate with them. Those within 0.3 eV can differ, since a flatter band nearby can outweigh that state.", "The rest of the states lies in shells that aren't named, such as most elements' outer s, or in no orbital, as between the atoms.", "The remaining notes are on the crystal's structure and ground state.", "In a crystal of molecules, the gap in r²SCAN+rVV10 was typically 35 to 45% narrower than by G₀W₀ in our tests."], "caution": "Some of these results are doubtful; see the notes after them.", "structure": {"cell": {"a": 7.628, "b": 8.016, "c": 10.443, "alpha": 84.29, "beta": 81.21, "gamma": 85.9}, "sites": [["C", "2i", 0.0152, 0.235, 0.0401], ["C", "2i", 0.0729, 0.1179, 0.1345], ["C", "2i", 0.1386, 0.3279, 0.9558], ["C", "2i", 0.1217, 0.6722, 0.2997], ["C", "2i", 0.1464, 0.4979, 0.2982], ["C", "2i", 0.1644, 0.7543, 0.4014], ["C", "2i", 0.213, 0.398, 0.399], ["C", "2i", 0.2316, 0.6549, 0.5007], ["C", "2i", 0.2527, 0.0957, 0.1448], ["C", "2i", 0.2541, 0.48, 0.5001], ["C", "2i", 0.3193, 0.3053, 0.9626], ["C", "2i", 0.3347, 0.5517, 0.6822], ["C", "2i", 0.375, 0.1886, 0.059], ["C", "2i", 0.4576, 0.3922, 0.8647], ["H", "2i", -0.0228, 0.0433, 0.1991], ["H", "2i", 0.0942, 0.4199, 0.8826], ["H", "2i", 0.1246, 0.7487, 0.9697], ["H", "2i", 0.0688, 0.746, 0.2201], ["H", "2i", 0.1142, 0.4373, 0.2171], ["H", "2i", 0.1449, 0.8892, 0.4036], ["H", "2i", 0.2319, 0.2628, 0.3982], ["H", "2i", 0.3004, 0.8139, 0.6392], ["H", "2i", 0.3014, 0.0049, 0.217], ["H", "2i", 0.3373, 0.2948, 0.6464], ["H", "2i", 0.3952, 0.6544, 0.8374], ["H", "2i", 0.4229, 0.9185, 0.8657], ["H", "2i", 0.4323, 0.5747, 0.089], ["H", "2i", 0.517, 0.3053, 0.7934], ["O", "2i", 0.4468, 0.8307, 0.9358], ["N", "2i", 0.2832, 0.6947, 0.6151], ["N", "2i", 0.3192, 0.4203, 0.6145], ["N", "2i", 0.3913, 0.5448, 0.7965], ["Cl", "2i", 0.3654, 0.0395, 0.693]], "relaxed_in": "r²SCAN+rVV10", "starting_structure": "a measured one from the Crystallography Open Database"}, "values": {"filled_shells": {"C 2p": {"electrons_per_atom": 2.7, "centre_eV": -5.12, "lower_mark_eV": -9.6, "upper_mark_eV": -0.9}, "H 1s": {"electrons_per_atom": 0.6, "centre_eV": -6.38, "lower_mark_eV": -10.5, "upper_mark_eV": -3.4}, "O 2p": {"electrons_per_atom": 4.7, "centre_eV": -5.19, "lower_mark_eV": -9.5, "upper_mark_eV": -1.6}, "N 2p": {"electrons_per_atom": 3.7, "centre_eV": -6.5, "lower_mark_eV": -11.3, "upper_mark_eV": -1.4}, "Cl 3p": {"electrons_per_atom": 5.7, "centre_eV": -1.57, "lower_mark_eV": -2.2, "upper_mark_eV": -1.2}}, "shares_within_0.3_eV_of_the_valence_band_top_percent": {"C 2p": 70, "N 2p": 17, "O 2p": 11, "H 1s": 1, "the rest": 1}, "shares_within_0.3_eV_of_the_conduction_band_bottom_percent": {"C 2p": 86, "N 2p": 6, "H 1s": 1, "the rest": 6}, "shares_of_the_highest_filled_state_percent": {"C 2p": 73, "O 2p": 20, "N 2p": 4, "H 1s": 2, "the rest": 1}, "shares_of_the_lowest_empty_state_percent": {"C 2p": 87, "N 2p": 4, "H 1s": 1, "the rest": 8}}, "ground_state": {"method": "r²SCAN+rVV10", "program": "our DFT code", "energy_above_hull_meV_per_atom": 167, "magnetic_order": "none"}, "notes_on_the_results": {"notes": ["What a shell has below the lowest energy that is counted, as in the 2s bands of N, O and F, is left out, so its count can be short. That limit may run through a band here, so the marks and centres of H 1s and N 2p may depend on it.", "The remaining notes are on the crystal's structure and ground state.", "Its volume ends 6% smaller than in the measured structure from which it began. The calculation leaves out thermal and zero-point expansion."]}, "run_times": {"this_property": ["Our DFT code, r²SCAN+rVV10 single point with density of states (66 atoms, 48 k-points, 336-point k-mesh for the density of states): 2.5 min on 16 vCPUs (AMD EPYC)."]}}